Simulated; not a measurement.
{"formula": "Mg2AuAl", "space_group": "P6_3/mmc", "property": "Bader charges", "method": {"name": "r²SCAN, with Bader's analysis of the density", "program": "our DFT code", "known_error": "In our tests on over 100 crystals, our DFT code's and VASP's mean charges of an element differed by 0.01 e in the median, and by about 0.3 e at most, in perchlorates, where our DFT code's match a calculation with all the electrons."}, "notes": ["A Bader charge is not an oxidation state: in a salt it's usually smaller, and in an alloy it also counts how the atoms share the space.", "Our own script averages the atoms' charges, and gives any maximum of the density on a bond between two like atoms of a non-metal or metalloid to those atoms.", "Electrons between the atoms, as in an electride, count as an atom's unless the density has a maximum there.", "The values leave out spin–orbit coupling."], "structure": {"cell": {"a": 4.483, "c": 8.525}, "sites": [["Mg", "4f", "1/3", "2/3", 0.5813], ["Au", "2c", "1/3", "2/3", 0.25], ["Al", "2b", 0, 0, 0.25]], "relaxed_in": "r²SCAN", "starting_structure": "a calculated one from the Alexandria database"}, "values": {"mean_charges_e": {"Mg": 1.53, "Au": -4.25, "Al": 1.18}, "mean_basin_volumes_Å3": {"Mg": 6.7, "Au": 47.1, "Al": 13.7}}, "ground_state": {"method": "r²SCAN", "program": "our DFT code", "energy_above_hull_meV_per_atom": 8, "magnetic_order": "none"}, "run_times": {"this_property": ["Our DFT code, r²SCAN single point with Bader charges (8 atoms, 726 k-points): 12 s on 4 vCPUs (AMD EPYC)."]}}